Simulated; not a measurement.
{"formula": "(H3O)K(HSO4)2", "space_group": "P2_1/c", "property": "orbital make-up of the electronic states", "method": {"name": "r²SCAN, with Löwdin's projections of the states", "program": "our DFT code", "known_error": "In our tests on 61 crystals, our DFT code and VASP agreed within 0.05 eV on a centre and 1 point on a share nine times in ten, but another choice of orbitals often changes a share by 10 to 60% of itself, and typically moves a centre by 0.1 eV, or by 0.3 for an early metal's d and 0.7 for a metal's p."}, "notes": ["Our DFT code projects the states on free atoms' orbitals, made orthogonal by Löwdin's method, and our own script averages over energy, so counts and shares are approximate.", "A shell's centre is the mean energy of the middle 80% of its filled states, over all its element's atoms, and its marks are the means around their 10% and 90% points. Its count includes its share of the bonds, so a formally empty shell has one too.", "What a shell has below the lowest energy that is counted, as in the 2s bands of N, O and F, is left out, so its count can be short.", "Energies are from the valence-band top, and states are counted down to −12 eV, or −17 for K 3p. A shell may have gaps between its marks, so its centre is a mean and needn't be a level. Weight in a distant band can pull a mark far out, and the centre too.", "The shares of the highest filled and the lowest empty state are means over any states that are degenerate with them. Those within 0.3 eV can differ, since a flatter band nearby can outweigh that state.", "The remaining notes are on the crystal's structure and ground state.", "The gap in r²SCAN is typically 20 to 30% too narrow, by our tests."], "caution": "Some of these results are doubtful; see the notes after them.", "structure": {"cell": {"a": 7.213, "b": 13.502, "c": 8.48, "beta": 105.89}, "sites": [["K", "4e", 0.0942, 0.0291, 0.2756], ["H", "4e", 0.1633, 0.7271, 0.9678], ["H", "4e", 0.2998, 0.2234, 0.5498], ["H", "4e", 0.3751, 0.5707, 0.485], ["H", "4e", 0.4426, 0.2073, 0.2017], ["H", "4e", 0.4524, 0.1692, 0.715], ["S", "4e", 0.0155, 0.7027, 0.622], ["S", "4e", 0.4011, 0.5263, 0.2461], ["O", "4e", 0.0537, 0.1187, 0.9839], ["O", "4e", 0.0848, 0.6746, 0.7939], ["O", "4e", 0.1282, 0.2167, 0.405], ["O", "4e", 0.1993, 0.746, 0.5824], ["O", "4e", 0.2488, 0.5057, 0.1003], ["O", "4e", 0.2951, 0.5716, 0.3681], ["O", "4e", 0.4287, 0.2279, 0.6405], ["O", "4e", 0.4564, 0.0986, 0.274], ["O", "4e", 0.5013, 0.5654, 0.6763]], "relaxed_in": "r²SCAN", "starting_structure": "a calculated one from the Materials Project"}, "values": {"filled_shells": {"K 3p": {"electrons_per_atom": 6.0, "centre_eV": -10.27, "lower_mark_eV": -10.4, "upper_mark_eV": -9.9}, "H 1s": {"electrons_per_atom": 0.4, "centre_eV": -8.3, "lower_mark_eV": -9.9, "upper_mark_eV": -4.7}, "S 3p": {"electrons_per_atom": 1.3, "centre_eV": -6.02, "lower_mark_eV": -9.0, "upper_mark_eV": -3.4}, "O 2p": {"electrons_per_atom": 4.9, "centre_eV": -3.07, "lower_mark_eV": -7.8, "upper_mark_eV": -0.3}}, "shares_within_0.3_eV_of_the_valence_band_top_percent": {"O 2p": 99, "the rest": 1}, "shares_within_0.3_eV_of_the_conduction_band_bottom_percent": {"H 1s": 22, "O 2p": 5, "S 3p": 1, "the rest": 73}, "shares_of_the_highest_filled_state_percent": {"O 2p": 99, "the rest": 1}, "shares_of_the_lowest_empty_state_percent": {"H 1s": 20, "O 2p": 4, "the rest": 76}}, "ground_state": {"method": "r²SCAN", "program": "our DFT code", "energy_above_hull_meV_per_atom": 0, "magnetic_order": "none"}, "notes_on_the_results": {"notes": ["The highest energy at which K 3p holds most of the states is −10.10 eV, with no empty range between that and the next filled states.", "The rest of the states lies in shells that aren't named, such as most elements' outer s, or in no orbital, as between the atoms. At the conduction-band bottom it is so large that the named shells are a poor description. Most metals' empty p shells aren't projected on, so their neighbours' counts and shares take in part of that weight."]}, "run_times": {"this_property": ["Our DFT code, r²SCAN single point with density of states (68 atoms, 36 k-points, 224-point k-mesh for the density of states): 2.4 min on 16 vCPUs (AMD EPYC)."]}}